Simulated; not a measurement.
{"formula": "Rb3Mn2Cl9", "space_group": "C2/c", "property": "Bader charges", "method": {"name": "r²SCAN+U+rVV10 (U = 1.7 eV on Mn), with Bader's analysis of the density", "program": "our DFT code", "known_error": "In our tests on over 100 crystals, our DFT code's and VASP's mean charges of an element differed by 0.01 e in the median, and by about 0.3 e at most, in perchlorates, where our DFT code's match a calculation with all the electrons."}, "notes": ["Sites are numbered by element in the order of the structure's list, and are given only where an element's atoms differ by 0.05 e or more.", "A Bader charge is not an oxidation state: in a salt it's usually smaller, and in an alloy it also counts how the atoms share the space.", "Our own script averages the atoms' charges, and gives any maximum of the density on a bond between two like atoms of a non-metal or metalloid to those atoms.", "The remaining notes are on the crystal's structure and ground state.", "In our tests on five chlorides and bromides, the gap in r²SCAN with a U was up to 1.5 eV too narrow.", "r²SCAN+U+rVV10 can choose the wrong magnetic order, or give one to a crystal that really has none."], "caution": "The crystal's structure or ground state is in some doubt; see the notes after the results.", "structure": {"cell": {"a": 13.787, "b": 11.895, "c": 9.066, "beta": 99.21}, "sites": [["Rb", "4e", 0, 0.0882, 0.25], ["Rb", "8f", 0.1729, 0.413, 0.0927], ["Mn", "8f", 0.0996, 0.2548, 0.6639], ["Cl", "4e", 0, 0.5956, 0.25], ["Cl", "8f", 0.0755, 0.3352, 0.4334], ["Cl", "8f", 0.0933, 0.1711, 0.8942], ["Cl", "8f", 0.1501, 0.0888, 0.5786], ["Cl", "8f", 0.2494, 0.1535, 0.2384]], "relaxed_in": "r²SCAN+U+rVV10 (U = 1.7 eV on Mn)", "starting_structure": "a calculated one from the Alexandria database"}, "values": {"mean_charges_e": {"Rb": 0.88, "Mn": 1.59, "Cl": -0.65}, "charges_of_unlike_sites_e": {"Cl1": -0.64, "Cl2": -0.62, "Cl3": -0.64, "Cl4": -0.61, "Cl5": -0.73}, "mean_basin_volumes_Å3": {"Rb": 27.2, "Mn": 9.6, "Cl": 29.6}}, "ground_state": {"method": "r²SCAN+U+rVV10", "program": "our DFT code", "energy_above_hull_meV_per_atom": 28, "magnetic_order": "antiferromagnetic"}, "notes_on_the_results": {"notes": ["The remaining notes are on the crystal's structure and ground state.", "The crystal's relaxation began in space group R-3c with 28 atoms in the primitive cell, and didn't keep that symmetry.", "Against the structure on which the magnetic orders were first compared, the lowest one's relaxation strains the crystal by up to 2.0% and shifts atoms by up to 0.25 Å."]}, "run_times": {"this_property": ["Our DFT code, r²SCAN+U+rVV10 single point with Bader charges (56 atoms, 36 k-points, spin-polarised): 3.4 min on 16 vCPUs (Intel Xeon)."]}}